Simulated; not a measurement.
{"formula": "LaMnF5", "space_group": "C2/c", "property": "band gap and magnetic moments under pressure", "method": {"name": "r²SCAN+U (U = 1.7 eV on Mn), from cells of slightly less and more volume with the shape and atoms relaxed, at 0 K", "program": "dft", "known_error": "In our tests of r²SCAN on nine mostly stiff crystals without moments, the gap's dE/d ln V was on average 1.0 eV from the measured one and its dE/dP 7 meV per GPa, though a soft crystal's error per GPa can be many times that, and those tests say nothing of a magnet's slopes."}, "notes": ["The remaining notes are on the crystal's structure and ground state.", "In our tests on five chlorides and bromides, the gap in r²SCAN with a U was up to 1.5 eV too narrow. We have tested no fluoride, whose gap may be several eV too narrow.", "r²SCAN+U can choose the wrong magnetic order, or give one to a crystal that really has none."], "values": {"gap_slope_with_pressure_meV_per_GPa": -39.4, "gap_slope_with_log_volume_eV": 3.06, "least_direct_gap_slope_with_log_volume_eV": 1.91, "log_moment_slope_with_log_volume": 0.03, "hydrostatic_bulk_modulus_GPa": 77.7}, "structure": {"cell": {"a": 9.526, "b": 6.965, "c": 8.054, "beta": 114.9}, "sites": [["La", "4e", 0, 0.4469, 0.25], ["Mn", "4a", 0, 0, 0], ["F", "4e", 0, 0.1003, 0.25], ["F", "8f", 0.0074, 0.3095, 0.9677], ["F", "8f", 0.2375, 0.0198, 0.6216]], "relaxed_in": "r²SCAN+U (U = 1.7 eV on Mn)", "starting_structure": "a guess, made by putting other elements into a known structure and scaling its cell"}, "ground_state": {"method": "r²SCAN+U", "program": "dft", "energy_above_hull_meV_per_atom": 102, "band_gap_eV": 4.29, "magnetic_order": "antiferromagnetic"}, "notes_on_the_results": {"notes": ["With 2% less and more volume (steps of 0.02 in ln V), and the shape and atoms relaxed, in the same magnetic order, the pressure changes by +1.61 and −1.49 GPa, which is a bulk modulus of 77.7 GPa. Each 1% of volume changes a by 0.27%, b by 0.40% and c by 0.34%, and the angles too.", "The r²SCAN+U gap changes by −61 meV when squeezed and by +61 meV when stretched, so dE/d ln V is 3.06 eV and dE/dP is −39.4 meV per GPa.", "The least direct gap changes by −38 meV when squeezed and by +39 meV when stretched, so its dE/d ln V is 1.91 eV and its dE/dP is −24.5 meV per GPa.", "The integral of the spin density's size, which is 0.71 μB per atom, changes by −0.07% when squeezed and by +0.07% when stretched, so d ln m/d ln V is 0.03."]}, "run_times": {"this_property": ["r²SCAN+U relaxation in a fixed cell, 7 runs (14 atoms, 180 k-points, spin-polarised): from 27 s (2 steps) to 72 s (3 steps) on 16 vCPUs (AMD EPYC), summing to 5.5 min.", "r²SCAN+U single point with band energies, 3 runs (14 atoms, 180 k-points, bands at 95 k-points, spin-polarised): 24 to 27 s each on 16 vCPUs (AMD EPYC), summing to 77 s.", "Together these used 1.8 vCPU-hours."]}}